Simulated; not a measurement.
{"formula": "Mn3OF5", "space_group": "C2/m", "property": "relaxed structure and formation energy", "method": {"name": "r²SCAN+U (U = 1.7 eV on Mn)", "program": "dft", "known_error": "On oxides and halides with a U in our tests, it missed measured formation enthalpies by 0.03 eV per atom and volumes by 1% on average. Its competing phases and elements may have used any of our builds. Put on one zero, their energies agreed within 0.13 meV per atom in nine of ten, but about one magnetic run in fifty ended in another state."}, "notes": ["A learned potential took the relaxation's first steps, and DFT finished it. No distortion of lower symmetry was looked for, except any that an order of spins or orbitals brings, so the crystal may be unstable against one.", "The hull is built from a list of measured and predicted phases of these elements, in the same method. Most of those were relaxed by a learned potential and then loosely by DFT, which in a few left the potential's cell as it was.", "The energies of the metals with a U, and of O₂, F₂ and Cl₂, each have a shift that is fitted to measured formation enthalpies.", "In our tests on fluorides of Cr and Co, the method favoured the metal's higher valence by about 0.2 eV per metal atom, which bears on the energy above the hull.", "The states at the Fermi level are averaged over about 0.1 eV.", "A label such as Mn1 counts that element's sites, in the structure's order.", "The formation energy is relative to Mn's fitted energy, O₂'s fitted energy and F₂'s fitted energy.", "r²SCAN+U can choose the wrong magnetic order, or give one to a crystal that really has none."], "caution": "Some of these results are doubtful; see the notes after them.", "values": {"formation_energy_eV_per_atom": -2.726, "energy_above_hull_meV_per_atom": 41, "band_gap_eV": 0.0, "states_at_fermi_level_per_eV_per_atom": 0.22, "unenhanced_sommerfeld_coefficient_mJ_per_K2_per_mol_of_atoms": 0.51, "density_g_per_cm3": 4.12, "volume_Å3_per_atom": 12.35, "magnetic_order": "ferromagnetic", "kind_of_order_is_decided_in_this_method": false, "net_moment_μB_per_formula_unit": 14.0, "dimensions_of_bonding": 3, "is_polar": false, "nearest_neighbours_Å": {"Mn–O": 1.88, "Mn–F": 2.03}, "neighbours": {"Mn1": "2 O at 1.88 Å and 4 F (2 at 2.03 and 2 at 2.16 Å) [MnO₂F₄ octahedron, uneven bonds, angles 81 to 99°]", "Mn2": "6 F (2 at 2.07 and 4 at 2.12 Å) [MnF₆ octahedron, angles 80 to 100°]", "Mn3 and Mn4": "1 O at 1.96 to 1.97 Å and 5 F at 2.08 to 2.18 Å [MnOF₅ octahedron, angles 73 to 110°]", "O": "3 Mn (1 at 1.88, 1 at 1.96 and 1 at 1.97 Å)", "F1, F2 and F4": "3 Mn at 2.03 to 2.18 Å", "F3": "3 Mn (1 at 2.08, 1 at 2.15 and 1 at 2.16 Å)"}, "shortest_distances_of_other_pairs_Å": {"Mn–Mn": 3.12}, "lowest_mixture_of_other_formulas": [{"formula": "MnF2", "space_group": "P4_2/mnm", "share_of_atoms": 0.833, "formation_energy_eV_per_atom": -2.953, "structure_is_from": "the Materials Project"}, {"formula": "MnO2", "space_group": "P4_2/mnm", "share_of_atoms": 0.167, "formation_energy_eV_per_atom": -1.836, "structure_is_from": "the Materials Project"}], "energy_above_that_mixture_meV_per_atom": 41}, "structure": {"cell": {"a": 6.677, "b": 6.883, "c": 9.671, "beta": 90.55}, "sites": [["Mn", "2a", 0, 0, 0], ["Mn", "2d", 0, 0.5, 0.5], ["Mn", "4i", 0.0008, 0, 0.3223], ["Mn", "4i", 0.4648, 0, 0.1625], ["O", "4i", 0.1707, 0, 0.1563], ["F", "4g", 0, 0.2949, 0], ["F", "4i", 0.1897, 0, 0.5069], ["F", "4i", 0.2233, 0, 0.8393], ["F", "8j", 0.0151, 0.3031, 0.6679]], "relaxed_in": "r²SCAN+U (U = 1.7 eV on Mn)", "before_relaxation": {"source": "a calculated one from the Materials Project", "space_group": "C2/m", "cell": {"a": 6.784, "b": 7.005, "c": 9.788, "beta": 90.58}, "sites": [["Mn", "2a", 0, 0, 0], ["Mn", "2d", 0, 0.5, 0.5], ["Mn", "4i", 0.004, 0, 0.3225], ["Mn", "4i", 0.4678, 0, 0.1629], ["O", "4i", 0.1736, 0, 0.1563], ["F", "4g", 0, 0.297, 0], ["F", "4i", 0.1893, 0, 0.5069], ["F", "4i", 0.2196, 0, 0.8387], ["F", "8j", 0.0108, 0.3036, 0.6681]]}}, "notes_on_the_results": {"notes": ["Through its 2 O and 4 F, Mn1 shares edges with 2 Mn, and corners with 8 Mn (Mn–O/F–Mn 128 to 135°). Through its 6 F, Mn2 shares edges with 2 Mn, and corners with 8 Mn (Mn–F–Mn 123 to 132°). Through their 1 O and 5 F, Mn3 and Mn4 each share edges with 2 Mn, and corners with 8 Mn (Mn–O/F–Mn 123 to 135°).", "Another structure of this formula, one from the Materials Project in space group C2/m too but with its atoms arranged differently, lies 20 meV per atom below the crystal. That structure has a formation energy of −2.746 eV per atom and 12.5 Å³ per atom, and is listed with 18 atoms in its primitive cell. On its own mesh of k-points, that structure's gap is 1.2 eV in r²SCAN+U (a full calculation may find another magnetic order, and a gap that differs by about 1 eV).", "The magnetic order is undecided, since the lowest states are too close to rank with confidence.", "The gap depends on the order: in r²SCAN+U and on the same k-points, another state, with a net moment of 9.0 μB per formula unit, has a gap of 0.21 eV.", "Occupations of the d shells' natural orbitals, out of 1 for each spin, with U = 1.7 eV on Mn: Mn1, majority 1.00, 0.99 × 2, 0.98, 0.55 and minority 0.20, 0.09 × 2, 0.06, 0.03; Mn2, majority 1.00 × 3, 0.99, 0.98 and minority 0.07 × 2, 0.03, 0.02 × 2; Mn3, majority 1.00 × 2, 0.99 × 2, 0.86 and minority 0.11, 0.07, 0.04, 0.03, 0.02; Mn4, majority 1.00 × 2, 0.99 × 2, 0.87 and minority 0.11, 0.07, 0.04, 0.03, 0.02.", "The electrons with a U may settle in several states, and this is the lowest that a search found in this cell.", "It has no gap, as the valence and conduction bands overlap, by at least 0.38 eV.", "The crystal comes out as a metal with its U, which suits insulators: a U favours moments, and an order of charges or orbitals that would open a gap can be missed."]}, "run_times": {"relaxation_and_ground_state": ["The learned potential PET-OMat, first guess at the structure, which DFT may not use (18 atoms): 11 s on 4 vCPUs (AMD EPYC).", "r²SCAN+U single point, 6 runs (18 atoms, spin-polarised): from 18 s (24 k-points, light settings) to 52 s (48 k-points) on 4 vCPUs (Intel Xeon), summing to 3.2 min.", "r²SCAN+U single point, 48 runs (spin-polarised): from 6 s (18 atoms, 96 k-points, light settings) to 1.8 min (18 atoms, 512 k-points) on 16 vCPUs, summing to 16 min.", "r²SCAN+U search for the lowest filling of the orbitals, 3 runs (18 atoms, 16 k-points, spin-polarised, light settings): 23 s to 2.4 min each on 4 vCPUs (Intel Xeon), summing to 3.9 min.", "r²SCAN+U relaxation, 8 runs (spin-polarised): from 20 s (18 atoms, 192 k-points, 5 steps) to 4.0 min (36 atoms, 256 k-points, 10 steps) on 16 vCPUs, summing to 11 min.", "r²SCAN+U single point with band energies, 4 runs (18 atoms, 512 k-points, spin-polarised): from 20 s (bands at 35 k-points) to 1.9 min (bands at 15 k-points) on 16 vCPUs, summing to 3.5 min.", "Together these used 8.8 vCPU-hours."]}}